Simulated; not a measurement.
{"formula": "SrCaHgAs2", "space_group": "Cmc2_1", "property": "electric field gradients and quadrupole couplings", "method": {"name": "r²SCAN+rVV10", "program": "dft", "known_error": "These runs use's own PAW data, which differ from the ground state's."}, "notes": ["The gradients are for atoms at rest. Vzz is the tensor's principal value of largest size. A coupling is the size of eQVzz/h, for the isotope's tabulated quadrupole moment Q (Stone, IAEA, INDC(NDS)-0833, 2021). A site's number counts its element's sites in the structure's order.", "Spin–orbit coupling is left out, which can move the gradients at and beside Hg. In our tests it moved some heavy elements' by next to nothing, and Bi's in Bi₂Se₃ by over half.", "We haven't compared a gradient at Hg with measurement, so the known error doesn't cover it.", "The remaining notes are on the crystal's structure and ground state.", "Without spin–orbit coupling, a narrow gap in r²SCAN+rVV10 of a compound of Sb, Te, Hg or Tl can be too wide as well as too narrow."], "values": {"sites": {"Sr": {"Vzz_1e21_V_per_m2": 3.15, "asymmetry": 0.01, "isotope": "87Sr", "quadrupole_coupling_size_MHz": 23.2, "highest_NQR_line_MHz": 3.87}, "Ca": {"Vzz_1e21_V_per_m2": 1.15, "asymmetry": 0.14, "isotope": "43Ca", "quadrupole_coupling_size_MHz": 1.14, "highest_NQR_line_MHz": 0.243}, "Hg": {"Vzz_1e21_V_per_m2": 18.6, "asymmetry": 0.28, "Vzz_axis": "at 81° to its shortest bond (to As)", "isotope": "201Hg", "quadrupole_coupling_size_MHz": 174, "highest_NQR_line_MHz": 88.3}, "As1": {"Vzz_1e21_V_per_m2": -16.6, "asymmetry": 0.31, "isotope": "75As", "quadrupole_coupling_size_MHz": 125, "highest_NQR_line_MHz": 63.4}, "As2": {"Vzz_1e21_V_per_m2": 15.4, "asymmetry": 0.73, "isotope": "75As", "quadrupole_coupling_size_MHz": 116, "highest_NQR_line_MHz": 63.0}}}, "structure": {"cell": {"a": 4.364, "b": 17.185, "c": 6.976}, "sites": [["Sr", "4a", 0, 0.1973, 0], ["Ca", "4a", 0, 0.0257, 0.3217], ["Hg", "4a", 0, 0.3992, 0.1549], ["As", "4a", 0, 0.1745, 0.5261], ["As", "4a", 0, 0.4394, 0.5364]], "relaxed_in": "r²SCAN+rVV10", "starting_structure": "a calculated one from the Open Quantum Materials Database"}, "ground_state": {"method": "r²SCAN+rVV10", "program": "dft", "energy_above_hull_meV_per_atom": 0, "magnetic_order": "none"}, "run_times": {"this_property": ["r²SCAN+rVV10 single point with electric field gradients (10 atoms, 162 k-points): 51 s on 4 vCPUs (Intel Xeon)."]}}